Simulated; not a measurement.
{"formula": "VO2", "space_group": "C2/m", "property": "optical response and colour of a metal", "method": {"name": "r²SCAN+U (U = 1 eV on V)", "program": "dft", "known_error": "In our tests on 21 metals, its reflectance near 633 nm missed the measured one by 4 percentage points in the median, but by 19 to 28 in copper, TiN and AuAl₂, and in an earlier test by 38 in VN."}, "notes": ["The spectrum is that of independent particles, without local fields or spin–orbit coupling. The free electrons' damping isn't calculated, but taken as 0.1 eV. The transitions between bands are smeared by 0.1 eV, and their lifetimes, which would smooth peaks and dips, are left out.", "A reflectance is a flat surface's at normal incidence, and the colour is that of its mirror reflection in daylight. They and ε are means over polarisations. The film is free-standing and has that mean ε, and the sunlight is AM1.5G. The sphere is far smaller than the wavelength, and a value for a range is a mean over photon energy. The dip is the lowest clear local minimum from 390 to 750 nm, and its place is only rough.", "The lowest plasmon is taken as the first energy at which ε₁ rises through zero with an ε₂ under 2, or under 5 if that zero is sharp. The strongest peak of energy loss can lie far higher. Over 8 eV ε₁ often grazes zero, so the plasmon can be many eV wide, and another zero could have counted. Its energy hasn't been tested against measurement.", "The remaining notes are on the crystal's structure and ground state.", "A real form can lie above another if it is made at high pressure or temperature. DFT can also misrank two forms, as r²SCAN puts rutile above anatase, and hcp Co above bcc.", "r²SCAN+U can choose the wrong magnetic order, or give one to a crystal that really has none.", "A U can give moments to a compound with one d electron that really has none, as it does the metal SrVO₃, and VO₂, whose ions really pair."], "caution": "Some of these results are doubtful; see the notes after them.", "values": {"unscreened_plasma_energy_of_free_electrons_eV": 1.42, "least_unscreened_plasma_energy_over_polarisations_eV": 0.24, "polarisation_of_plasmon_and_onset": "in the direction in which the crystal conducts best", "lowest_plasmon_eV": 10.81, "interband_onset_eV": 0.31, "reflectance_percent": {"450 nm": 18, "550 nm": 18, "633 nm": 20, "650 nm": 20}, "permittivity_at_633_nm": {"ε1": 4.9, "ε2": 3.2}, "dip_in_reflectance": {"wavelength_nm": 570, "reflectance_percent": 17}, "interband_ε2": {"0.5 eV": 3.7, "0.75 eV": 4.1, "1 eV": 8.3, "1.25 eV": 4.1, "1.5 eV": 3.0, "2 eV": 3.0, "3 eV": 2.3, "5 eV": 5.9}, "colour_CIELAB": {"L*": 50, "a*": 0, "b*": -1, "C*": 1}, "sunlight_absorbed_by_an_opaque_piece_percent": 77, "daylight_through_a_10_nm_film_percent": 73, "width_of_hyperbolic_range_eV": 0.35, "absorption_of_a_small_sphere_in_water_um2_per_um3": {"400 to 700 nm": 8.3, "700 to 1350 nm": 7.8}, "mean_interband_ε2_from_800_to_2500_nm": 5.0}, "structure": {"cell": {"a": 12.033, "b": 3.653, "c": 6.479, "beta": 106.49}, "sites": [["V", "4i", 0.1015, 0, 0.1849], ["V", "4i", 0.1923, 0, 0.767], ["O", "4i", 0.0607, 0, 0.8727], ["O", "4i", 0.1335, 0, 0.5068], ["O", "4i", 0.2695, 0, 0.1585], ["O", "4i", 0.3621, 0, 0.7889]], "relaxed_in": "r²SCAN+U (U = 1 eV on V)", "starting_structure": "a measured one from the Crystallography Open Database"}, "ground_state": {"method": "r²SCAN+U", "program": "dft", "energy_above_hull_meV_per_atom": 8, "magnetic_order": "ferromagnetic"}, "notes_on_the_results": {"notes": ["The free electrons' plasma energy is 1.42 eV (2.4 along b, 0.6 along a and 0.2 perpendicular to the ab plane). The plasmon is given for light polarised in the direction in which the crystal conducts best. That polarisation's ε₁ first rises through zero at 0.74 eV, but with an ε₂ of 3.5 that is too damped to count as a plasmon. With such a loss a zero counts only if its width is under a fifth of its energy, and this one's is 0.19 eV, which depends on the assumed damping. The lowest zero that is sharp, or has little loss, is the plasmon at 10.81 eV.", "Up to 8 eV, the mean ε₂ of the transitions between bands has local peaks of 8.8 at 1.0 eV, 6.5 at 4.7 eV and 7.1 at 5.6 eV. For light polarised in the direction in which the crystal conducts best, the ε₂ of the transitions between bands first reaches 1 at 0.31 eV. A clear window, in which it stays under 1 just above the plasmon, is looked for only where the plasmon lies under 5 eV.", "At 633 nm, depending on the polarisation, the reflectance runs from 16 to 25%, a contrast of 9 points.", "Between 0.5 and 5 eV, a small sphere of it in water absorbs with its most prominent peak at 0.67 eV, where its cross-section for each volume is 8.2 μm² per μm³ and ε is −2.8 + 3.3i for the polarisation that absorbs most. By 5 eV that cross-section has risen further, to 34. The sphere's plasmon needs ε₁ near −3.5 and a small ε₂.", "From 0.3 eV, the lowest energy that is looked at, to 0.65 eV the crystal is hyperbolic: ε₁ is negative for one polarisation and positive for another, and in both larger in size than ε₂. The loss matters least at 0.35 eV, where ε is −33 + 13i along b and 13 + 2.9i at 45° from c. Its upper end is set by the negative ε₁, where ε is −3.3 + 3.4i along b.", "These are the figures of the magnetic order that is given, and can change much with that order. The plasma energy and colour can be far off if the moments are false. Its free electrons move almost only along one direction. Such a metal often opens a gap by a Peierls distortion, which needs a larger cell or less symmetry than the relaxation allows.", "The remaining notes are on the crystal's structure and ground state.", "The crystal lies 8 meV per atom above another structure of this formula, one from our own calculations in space group P2_1/c.", "The crystal comes out as a metal with its U, which suits insulators: a U favours moments, and an order of charges or orbitals that would open a gap can be missed."]}, "run_times": {"this_property": ["r²SCAN+U single point with independent-particle optics (12 atoms, 768 k-points, 65 empty bands, spin-polarised): 75 min on 16 vCPUs (AMD EPYC)."]}}